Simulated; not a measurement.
{"formula": "Be2Ge2AsP3", "space_group": "C2", "property": "point defect", "of": {"defect": "Al on Ge's site"}, "method": {"name": "r²SCAN supercell at one k-point, searched from several starting structures in PBEsol, corrected for its size, and set against HSE06's band edges", "program": "VASP 6.6.1, with our DFT code for the band edges and the permittivity, and pydefect 0.10.1 for the correction", "known_error": "Twenty-four acceptors' levels were 0.26 eV from measured ones on average, and mostly too deep; formation energies were 0.5 eV off for Schottky and Frenkel pairs, nearly all in halides, and a like calculation of neutral oxygen vacancies was 0.8 eV off."}, "notes": ["Charges from +1 to −1 were calculated, in a supercell of 48 atoms whose images lie 9.8 Å apart. There, at one mean-value k-point, away from Γ, VASP relaxed eight defect structures with PBEsol, and then, with r²SCAN, the best at each charge that the defect held. A relaxation stops, often at its first step in the second functional, once it is predicted to gain under 4 meV more in the first or 8 meV in the second, and that gain is counted. One that runs out of steps may have up to 50 meV left. The size correction (after Kumagai and Oba) uses a static permittivity of 11.0 to 11.3 by axis.", "Only the nearest neighbours are listed, so longer bonds may be left out."], "structure": {"cell": {"a": 11.739, "b": 5.235, "c": 5.241, "beta": 116.47}, "sites": [["Be", "4c", 0.1283, 0, 0.87], ["Ge", "4c", 0.1265, 0.513, 0.3815], ["As", "2a", 0, 0.2265, 0], ["P", "2b", 0, 0.7838, 0.5], ["P", "4c", 0.2499, 0.2571, 0.7739]], "relaxed_in": "r²SCAN", "starting_structure": "a calculated one from the Open Quantum Materials Database"}, "values": {"host_band_gap_eV": 1.48, "stable_charges": [0, -1], "transition_levels": [{"charges": "0/-1", "above_valence_band_eV": 0.04, "below_conduction_band_eV": 1.45, "kind": "shallow acceptor"}], "formation_energy_with_fermi_level_at_valence_band_top_eV": {"0": 0.81, "-1": 0.85}, "formation_energy_with_fermi_level_in_mid_gap_eV": 0.11, "growth_for_these_energies": {"favours_the_defect": "most", "chemical_potentials_from_elements_at_0_K_eV": {"Al": -1.0, "Ge": -0.16}, "in_equilibrium_with": ["solid BeGeP₂ from the Materials Project", "solid AlP from the Materials Project", "solid Be₃P₂ (structure by analogy)", "solid BeP₂ from the Materials Project"]}}, "ground_state": {"method": "r²SCAN", "program": "our DFT code", "energy_above_hull_meV_per_atom": 4, "magnetic_order": "none"}, "notes_on_the_results": {"notes": ["Aligned by the mean electrostatic potential, HSE06's valence-band top lies 0.26 eV below r²SCAN's, and its conduction-band bottom 0.17 eV above r²SCAN's, whose gap is 1.04 eV with the supercell's settings. Unless it is said below, a deep level stays put while those edges move, so its depth changes by that edge's shift.", "The level (0/−1) is shallow: no deeper state of its hole was found by a search that began in PBEsol, and a hydrogen-like model with a calculated band mass of 0.32 free-electron masses binds it by roughly 0.036 eV.", "At a charge of −1, it has 3 P at 2.34 Å and 1 As at 2.41 Å, where Ge had 3 P at 2.33 Å and 1 As at 2.41 Å.", "These energies put the crystal 4 meV per atom above its competing phases of other formulas, which is within the functional's error, so it is taken as level with them, which narrows the chemical potentials' range or fixes them.", "With the Fermi level less than 0.63 eV below the conduction-band bottom its energy is below zero, so it would form until it had pushed the Fermi level back.", "The remaining notes are on the crystal's structure and ground state.", "At its size, the gap in r²SCAN is typically 20 to 40% too narrow, by our tests, and can be under half the real one."]}, "run_times": {"this_property": ["Our DFT code, r²SCAN single point, 2 runs (8 atoms): 6 s (72 k-points) and 11 s (245 k-points) on 4 vCPUs (AMD EPYC).", "Our DFT code, HSE06 single point with band energies (8 atoms, 5×5×5 k-mesh, bands at 3 k-points): 60 s on 16 vCPUs (AMD EPYC).", "Our DFT code, r²SCAN single point with band energies (8 atoms, 128 k-points, bands at 4 k-points): 6 s on 4 vCPUs (AMD EPYC 9R45).", "Our DFT code, r²SCAN DFPT Γ-point phonons, permittivity and Born charges with their ground state (8 atoms, 147 k-points, 9×9×9 k-mesh for the density and further k-points of its own for the field's response): 51 s on 16 vCPUs (AMD EPYC).", "pydefect, finite-size charge corrections, 7 runs: 2 to 3 s each on 4 vCPUs, summing to 19 s.", "Its runs, timed or not, include those on the perfect crystal, and any on an element, but not those behind its hull of competing phases."]}}